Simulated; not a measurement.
{"material": "amorphous Al₅₈Y₃₀Hf₁₂ oxynitride with 24% N", "family": "amorphous high-κ oxides", "design": {"base": "Al", "second": "Hf", "second_percent": 12, "third": "Y", "third_percent": 30, "fourth": null, "fourth_percent": 0, "nitrogen": 24}, "nominal_atomic_percent": {"Al": 24.24, "Hf": 5.01, "N": 13.97, "O": 44.24, "Y": 12.54}, "method": "One cell of this glass, which learned potentials quenched from the melt and DFT then relaxed. One cell's values scatter about the glass's. Springs kept the hot anions from pairing. So fast a quench leaves more disorder than a real glass has, and the composition may really crystallise or unmix. VASP then calculated the cells in r²SCAN+rVV10 at one k-point, without spin. A cell counts as relaxed if no force is over 0.15 eV/Å. A learned potential proposes how the ions follow a strain or a field, and directions in which it slides are pinned. That can leave one cell's modulus a fifth too high. The moduli are Voigt's averages, an upper bound. Neighbours are counted within 1.32 times the cation's usual distance to its three nearest anions, and their means are over the cations. The mean bond length averages each kind of bond's median. The formation energy is from the elements' crystals and molecules, whose runs had their own cutoff and k-meshes, with no correction. The electrons' responses are plain r²SCAN's. The spectrum is of independent electrons on a finer mesh, with the empty bands raised by HSE06's shift. Tauc's line is fitted where α is 30,000 to 200,000 per cm, and no gap is given where it ends well below the cells' lowest transitions. The index is at 633 nm, from ε∞ in a finite field, with that spectrum's dispersion.", "check_against_measurements": {"summary": "Against measurements on dense films and bulk glasses of oxides and oxynitrides, this method's mean error, and its root-mean-square error in a change, were: density 1% low and 5% (45 cases); Young's modulus 18% low and 21% (29 cases); index 1% high and 3% (34 cases); dielectric constant κ 3% low and 37% (76 cases); Tauc gap 13% low and 23% (31 cases, and 1 with no value). Over amorphous materials of all sorts, they were 1% high and 2% for 50 bond lengths, and 1% high and 13% for 53 coordination numbers. No formation energy or thermal conductivity was compared.", "properties": {"density": {"bar": "met", "least_change_taken_as_resolved": "12%"}, "Young's modulus": {"bar": "missed, with an error in a change of 21% (23% among films), against a bar of 11% and 64% for predicting no change", "least_change_taken_as_resolved": "26%"}, "refractive index": {"bar": "missed, with an error in a change of 4.1% among films, against a bar of 3.5% and 19% for predicting no change", "least_change_taken_as_resolved": "7%"}, "dielectric constant κ": {"bar": "missed, with an error in a change of 37% (45% among films), against a bar of 15% and 90% for predicting no change", "least_change_taken_as_resolved": "57%"}, "Tauc gap": {"bar": "missed, with an error in a change of 23%, against a bar of 9% and 39% for predicting no change", "least_change_taken_as_resolved": "26%"}, "mean bond length": {"bar": "missed, with an error in a change of 2.7% among films, against a bar of 2% and 22% for predicting no change", "least_change_taken_as_resolved": "4%"}, "mean coordination number": {"bar": "missed, with an error in a change of 13% (15% among films), against a bar of 10% and 69% for predicting no change", "least_change_taken_as_resolved": "17%"}}}, "atoms_in_the_cell": {"Al": 24, "Hf": 5, "N": 14, "O": 43, "Y": 12}, "density_g_per_cm3": 4.607, "youngs_modulus_gpa": 130.901, "mean_coordination": 4.829, "mean_bond_length_angstrom": 2.03, "formation_energy_ev_per_atom": -2.947, "static_dielectric_constant": 12.358, "refractive_index": 1.942, "tauc_gap_ev": 4.861, "bulk_modulus_gpa": 94.225, "shear_modulus_gpa": 51.598, "electronic_dielectric_constant": 3.652, "hse06_gap_between_levels_at_gamma_ev": 4.02, "failures": [], "structure_from_the_learned_potential": {"cubic_cell_side_angstrom": 10.784, "positions_angstrom": {"Al": [[8.201, 3.398, 0.818], [1.257, 2.646, 0.306], [6.621, 5.847, 6.177], [5.103, 8.781, 10.25], [1.963, 2.476, 5.504], [3.76, 4.664, 2.367], [1.83, 6.417, 6.53], [1.614, 5.537, 8.95], [7.452, 6.989, 9.143], [8.963, 1.985, 3.084], [2.939, 1.72, 2.775], [1.007, 5.422, 1.36], [7.415, 10.267, 9.657], [6.464, 8.519, 3.516], [8.107, 1.227, 7.813], [0.42, 4.099, 3.432], [4.313, 6.785, 4.393], [6.786, 3.692, 9.179], [9.595, 0.711, 10.739], [9.86, 3.333, 9.119], [1.285, 1.293, 8.472], [3.144, 0.242, 10.559], [4.196, 4.122, 7.142], [10.06, 5.771, 9.86]], "Hf": [[7.449, 0.328, 4.705], [2.674, 9.158, 7.992], [3.88, 3.061, 10.2], [8.834, 7.774, 5.843], [0.875, 7.504, 4.02]], "N": [[8.253, 5.744, 5.413], [7.276, 8.997, 5.202], [1.698, 7.39, 8.088], [7.148, 1.988, 3.347], [8.276, 3.011, 8.209], [2.7, 1.625, 0.945], [0.849, 6.387, 10.601], [5.05, 3.384, 8.592], [3.045, 1.298, 9.056], [3.848, 9.998, 6.491], [0.12, 5.845, 2.894], [10.711, 4.814, 8.375], [7.42, 7.499, 2.314], [0.1, 1.916, 9.844]], "O": [[6.588, 0.237, 8.278], [9.7, 8.922, 7.158], [6.844, 2.699, 10.709], [2.749, 5.103, 7.459], [2.644, 6.683, 4.947], [4.464, 8.477, 8.679], [9.712, 8.137, 4.005], [2.639, 5.852, 1.865], [9.259, 2.011, 1.308], [1.915, 1.22, 4.203], [6.026, 1.261, 5.74], [5.239, 6.906, 5.854], [4.372, 0.777, 3.141], [4.851, 10.439, 0.056], [7.612, 4.587, 1.895], [9.389, 0.341, 3.693], [10.264, 9.904, 0.436], [7.236, 7.059, 7.43], [3.595, 2.727, 6.154], [4.702, 8.36, 3.698], [7.802, 10.764, 0.494], [2.344, 9.49, 10.15], [0.905, 1.87, 6.809], [6.835, 8.59, 9.749], [3.411, 3.309, 3.364], [1.293, 9.145, 5.272], [8.732, 0.824, 6.245], [0.167, 6.436, 5.822], [0.965, 10.378, 8.027], [6.863, 10.124, 2.89], [1.129, 3.927, 5.018], [9.103, 7.19, 9.61], [6.821, 5.475, 9.766], [4.962, 5.545, 3.305], [9.365, 4.303, 10.602], [5.627, 4.407, 6.123], [4.611, 7.563, 0.558], [4.639, 4.143, 0.946], [1.898, 8.642, 2.717], [0.922, 3.632, 1.743], [8.973, 0.137, 9.057], [2.159, 3.999, 10.059], [9.658, 3.402, 3.842]], "Y": [[6.099, 6.014, 1.186], [5.436, 2.906, 4.455], [8.685, 5.857, 3.219], [2.475, 7.831, 0.834], [10.725, 10.66, 5.952], [6.097, 0.937, 1.625], [5.717, 8.798, 6.855], [3.171, 9.932, 4.345], [8.889, 9.351, 2.141], [10.621, 8.812, 9.206], [9.945, 4.43, 6.231], [4.655, 1.157, 7.445]]}}, "structure_relaxed_by_dft": {"cubic_cell_side_angstrom": 10.796, "positions_angstrom": {"Al": [[8.197, 3.406, 0.81], [1.266, 2.66, 0.303], [6.627, 5.859, 6.208], [5.108, 8.801, 10.263], [1.962, 2.477, 5.508], [3.767, 4.668, 2.369], [1.841, 6.423, 6.55], [1.617, 5.533, 8.966], [7.457, 7.008, 9.159], [8.971, 1.992, 3.08], [2.946, 1.713, 2.779], [1.003, 5.437, 1.361], [7.421, 10.282, 9.677], [6.475, 8.532, 3.523], [8.112, 1.221, 7.819], [0.416, 4.106, 3.425], [4.323, 6.794, 4.406], [6.791, 3.704, 9.184], [9.605, 0.714, 10.751], [9.867, 3.333, 9.122], [1.286, 1.295, 8.48], [3.139, 0.238, 10.571], [4.192, 4.123, 7.146], [10.066, 5.77, 9.863]], "Hf": [[7.464, 0.331, 4.711], [2.676, 9.166, 7.997], [3.9, 3.055, 10.211], [8.845, 7.779, 5.848], [0.88, 7.499, 4.044]], "N": [[8.265, 5.748, 5.437], [7.292, 9.012, 5.201], [1.709, 7.391, 8.114], [7.156, 1.997, 3.353], [8.28, 3.009, 8.217], [2.706, 1.629, 0.944], [0.839, 6.391, 10.608], [5.052, 3.386, 8.596], [3.046, 1.295, 9.065], [3.853, 10.007, 6.49], [0.118, 5.859, 2.899], [10.726, 4.812, 8.384], [7.43, 7.504, 2.328], [0.103, 1.921, 9.853]], "O": [[6.596, 0.229, 8.284], [9.712, 8.926, 7.166], [6.835, 2.711, 10.717], [2.747, 5.105, 7.463], [2.656, 6.697, 4.967], [4.476, 8.532, 8.686], [9.739, 8.159, 4.026], [2.639, 5.85, 1.861], [9.255, 2.017, 1.3], [1.922, 1.22, 4.212], [6.038, 1.263, 5.749], [5.257, 6.92, 5.863], [4.376, 0.76, 3.141], [4.848, 10.459, 0.058], [7.613, 4.594, 1.894], [9.395, 0.35, 3.689], [10.277, 9.915, 0.437], [7.243, 7.084, 7.443], [3.593, 2.729, 6.157], [4.716, 8.37, 3.712], [7.814, 10.78, 0.499], [2.344, 9.496, 10.163], [0.903, 1.876, 6.817], [6.843, 8.602, 9.779], [3.433, 3.299, 3.354], [1.308, 9.143, 5.297], [8.744, 0.804, 6.258], [0.182, 6.446, 5.835], [0.966, 10.391, 8.036], [6.872, 10.132, 2.895], [1.138, 3.928, 5.006], [9.113, 7.193, 9.612], [6.818, 5.491, 9.772], [4.963, 5.55, 3.316], [9.353, 4.306, 10.596], [5.631, 4.419, 6.141], [4.612, 7.565, 0.543], [4.639, 4.15, 0.943], [1.907, 8.629, 2.73], [0.912, 3.646, 1.734], [8.978, 0.142, 9.071], [2.18, 4.008, 10.064], [9.668, 3.409, 3.841]], "Y": [[6.103, 6.028, 1.192], [5.445, 2.919, 4.466], [8.684, 5.859, 3.23], [2.476, 7.834, 0.831], [10.744, 10.66, 5.958], [6.1, 0.924, 1.64], [5.726, 8.823, 6.859], [3.169, 9.931, 4.33], [8.91, 9.37, 2.149], [10.63, 8.827, 9.216], [9.966, 4.429, 6.237], [4.662, 1.155, 7.445]]}}, "run_times": ["melt and quench on the learned potential PET-MAD-S 1.6 (with VASP's single points, to correct its pressure), 6 runs (98 to 103 atoms): 7,004 to 12,800 s each on 4 vCPUs (AMD EPYC).", "r²SCAN+rVV10 relaxation in VASP, 6 runs (98 to 103 atoms): 377 to 837 s each on 16 vCPUs (AMD EPYC, Intel Xeon).", "r²SCAN response to a field in VASP, 4 runs (98 to 103 atoms): 1,336 to 2,513 s each on 16 vCPUs (AMD EPYC).", "r²SCAN+rVV10 force constants in VASP, 4 runs (98 to 103 atoms): 565 to 815 s each on 16 vCPUs (AMD EPYC).", "r²SCAN+rVV10 elastic constants in VASP, 6 runs (98 to 103 atoms): 701 to 1,099 s each on 16 vCPUs (AMD EPYC, Intel Xeon).", "HSE06 levels in VASP, 4 runs (98 to 103 atoms): 195 to 251 s each on 16 vCPUs (AMD EPYC).", "r²SCAN optical spectrum in VASP, 4 runs (98 to 103 atoms): 604 to 1,033 s each on 16 vCPUs (AMD EPYC, Intel Xeon)."]}